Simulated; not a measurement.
{"formula": "Rb2NaCeBr6", "space_group": "P2_1/c", "property": "band gap", "method": {"name": "HSE06, without phonons or spin–orbit coupling", "program": "dft", "known_error": "We have no test on such magnets, and in our tests on 44 magnetic insulators of 3d metals HSE06 missed the measured gap by 0.7 eV on average."}, "notes": ["Coordinates of k are in the reciprocal axes of the conventional cell.", "The remaining notes are on the crystal's structure and ground state.", "r²SCAN+U can choose the wrong magnetic order, or give one to a crystal that really has none."], "caution": "The crystal's structure or ground state is in some doubt; see the notes after the results.", "values": {"band_gap_eV": 4.83, "gap_type": "direct", "valence_top_at": "zone-boundary point k = (0.5, 0, 0)", "conduction_bottom_at": "zone-boundary point k = (0.5, 0, 0)", "least_direct_gap_eV": 4.83, "sizes_of_the_largest_moments_within_atomic_spheres_μB": {"Ce": 0.99}}, "structure": {"cell": {"a": 7.828, "b": 8.238, "c": 13.672, "beta": 124.34}, "sites": [["Rb", "4e", 0.2254, 0.0718, 0.7489], ["Na", "2a", 0, 0, 0], ["Ce", "2d", 0.5, 0, 0.5], ["Br", "4e", 0.1515, 0.1965, 0.4538], ["Br", "4e", 0.2612, 0.7035, 0.4542], ["Br", "4e", 0.3416, 0.0203, 0.2502]], "relaxed_in": "r²SCAN+U (U = 1 eV on Ce)", "starting_structure": "a calculated one from the Alexandria database"}, "ground_state": {"method": "r²SCAN+U", "program": "dft", "energy_above_hull_meV_per_atom": 15, "band_gap_eV": 2.14, "magnetic_order": "ferromagnetic", "kind_of_order_is_decided_in_this_method": false}, "notes_on_the_results": {"notes": ["Both edges belong to the majority spin.", "The valence bands are as high at Γ, to within 0.01 eV.", "The remaining notes are on the crystal's structure and ground state.", "The magnetic order is undecided, since the lowest states are too close to rank with confidence. The spins lie 7.8 Å or more apart and hardly couple, so they would be paramagnetic at all but the lowest temperatures."]}, "run_times": {"this_property": ["HSE06 single point with band energies (20 atoms, 12 k-points, bands at 7 k-points, spin-polarised): 12 min on 32 vCPUs (Intel Xeon)."]}}